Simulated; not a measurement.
{"formula": "PtS", "space_group": "P4_2/mmc", "property": "relaxed structure and ground state", "method": {"name": "AM05", "program": "VASP 6.6.1", "in_general": "The crystal is relaxed with density functional theory in VASP, a plane-wave PAW code, using AM05, a GGA functional, with spin. DFT starts from a learned potential's guess (PET-MAD or PET-OMat) where that lies near the starting structure, and from the starting structure too where the guess goes far. A few collinear magnetic orders are tried wherever a moment survives, and the relaxation keeps the starting symmetry unless such an order lowers it. All this is at 0 K, for perfectly ordered crystals, without zero-point energy, spin–orbit coupling, a Hubbard U or long-range dispersion forces. VASP gives the energies, forces and stresses, and our own optimiser moves the atoms and the cell, with the stress corrected for the finite cutoff."}, "values": {"volume_Å3_per_atom": 18.34, "density_g_per_cm3": 10.28, "band_gap_eV": 0.53, "least_direct_gap_eV": 0.53, "magnetic_order": "none"}, "structure": {"cell": {"a": 3.484, "c": 6.043}, "sites": [["Pt", "2c", 0, 0.5, 0], ["S", "2e", 0, 0, 0.25]], "relaxed_in": "AM05", "starting_structure": "a measured one from the Crystallography Open Database", "before_relaxation": {"space_group": "P4_2/mmc", "cell": {"a": 3.47, "c": 6.1}, "sites": [["Pt", "2c", 0, 0.5, 0], ["S", "2e", 0, 0, 0.25]]}}, "measured": ["Measured at an unlisted temperature: a = 3.470 Å and c = 6.100 Å (Bannister, Mineralogical Magazine and Journal of the Mineralogical Society, 1932; COD 1011334). Cells that old were often given in kX units, and so may be 0.2% too short. The relaxed volume is 0.1% smaller."], "notes_on_the_results": {"notes": ["Relaxed PtS: space group P4_2/mmc, 4 atoms in the primitive cell, 18.34 Å³ per atom, 10.28 g/cm³", "Neighbours: Pt has 4 S at 2.31 Å [PtS₄ square, angles 82 to 98°]. S has 4 Pt at 2.31 Å. The shortest Pt–Pt distance is 3.48 Å.", "Elemental S couldn't be calculated in AM05, so there is no formation energy.", "Magnetism: no moments survive from a start with parallel spins.", "Band gap (AM05): 0.53 eV, direct, at M."]}, "run_times": {"this_calculation": ["VASP, AM05 single point, 3 runs (4 atoms): from 12 s (294 k-points) to 20 s (288 k-points) on 16 vCPUs, summing to 45 s.", "The learned potential PET-OMat, finite-difference Hessian to precondition DFT's relaxation (4 atoms): 10 s on 4 vCPUs (AMD EPYC).", "VASP, AM05 relaxation (4 atoms, 128 k-points, 4 steps): 39 s on 16 vCPUs (AMD EPYC).", "VASP, AM05 single point with band energies (4 atoms, 294 k-points, bands at 184 k-points): 33 s on 16 vCPUs (AMD EPYC).", "Together these used 32 vCPU-minutes."]}}